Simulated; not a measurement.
{"formula": "Y8IrIn2", "space_group": "C2/m", "property": "orbital make-up of the electronic states", "method": {"name": "r²SCAN, with Löwdin's projections of the states", "program": "our DFT code", "known_error": "In our tests on 61 crystals, our DFT code and VASP agreed within 0.05 eV on a centre and 1 point on a share nine times in ten, but another choice of orbitals often changes a share by 10 to 60% of itself, and typically moves a centre by 0.1 eV, or by 0.3 for an early metal's d and 0.7 for a metal's p."}, "notes": ["Our DFT code projects the states on free atoms' orbitals, made orthogonal by Löwdin's method, and our own script averages over energy, so counts and shares are approximate.", "A shell's centre is the mean energy of the middle 80% of its filled states, over all its element's atoms, and its marks are the means around their 10% and 90% points. Its count includes its share of the bonds, so a formally empty shell has one too.", "Energies are from the Fermi level, and states are counted down to −12 eV, or −17 for Y 4d, In 5s and In 5p. A shell may have gaps between its marks, so its centre is a mean and needn't be a level. Weight in a distant band can pull a mark far out, and the centre too.", "Densities of states are of both spins, and are converged to about 5%, except beside narrow peaks and in dips. Those at the Fermi level are averaged over about 0.1 eV, so beside a steep edge they take in its tail.", "The rest of the states lies in shells that aren't named, such as most elements' outer s, or in no orbital, as between the atoms. Most metals' empty p shells aren't projected on, so their neighbours' counts and shares take in part of that weight.", "The d shell of Y is wide enough to take in part of the neighbours' states, so its weight in the filled states and at the Fermi level can be too high.", "These states are calculated without spin–orbit coupling, which would split In 5p and Ir 5d."], "structure": {"cell": {"a": 19.136, "b": 5.131, "c": 6.701, "beta": 107.79}, "sites": [["Y", "4i", 0.0883, 0, 0.4397], ["Y", "4i", 0.1461, 0, 0.983], ["Y", "4i", 0.2854, 0, 0.6842], ["Y", "4i", 0.4804, 0, 0.2096], ["Ir", "2a", 0, 0, 0], ["In", "4i", 0.3211, 0, 0.2593]], "relaxed_in": "r²SCAN", "starting_structure": "a calculated one from the Alexandria database"}, "values": {"filled_shells": {"Y 4d": {"electrons_per_atom": 2.0, "centre_eV": -1.47, "lower_mark_eV": -3.8, "upper_mark_eV": -0.2}, "Ir 5d": {"electrons_per_atom": 8.1, "centre_eV": -2.93, "lower_mark_eV": -3.2, "upper_mark_eV": -2.2}, "In 5s": {"electrons_per_atom": 1.2, "centre_eV": -5.8, "lower_mark_eV": -6.5, "upper_mark_eV": -4.0}, "In 5p": {"electrons_per_atom": 2.6, "centre_eV": -1.74, "lower_mark_eV": -3.1, "upper_mark_eV": -0.6}}, "states_at_the_fermi_level_per_eV_per_atom": 0.75, "mean_states_per_eV_per_atom_in_ranges_from_the_fermi_level": {"−1.5 to 0 eV": 0.83, "−0.3 to 0 eV": 0.77, "0 to 0.3 eV": 0.95, "0 to 1.5 eV": 1.11}, "shares_at_the_fermi_level_percent": {"Y 4d": 80, "In 5p": 6, "Ir 5d": 3, "the rest": 11}, "states_at_the_fermi_level_per_eV_per_atom_of_its_element": {"Y 4d": 0.82, "Ir 5d": 0.25, "In 5s": 0.008, "In 5p": 0.26}}, "ground_state": {"method": "r²SCAN", "program": "our DFT code", "energy_above_hull_meV_per_atom": 86, "magnetic_order": "none"}, "notes_on_the_results": {"notes": ["Within 1.5 eV of the Fermi level the density of states, per eV and atom and averaged over about 0.1 eV, is highest (1.49) at the upper end of that range. Within 1.5 eV of the Fermi level it is lowest (0.69) at −1.25 eV."]}, "run_times": {"this_property": ["Our DFT code, r²SCAN single point with density of states (11 atoms, 294 k-points, 1,859-point k-mesh for the density of states): 69 s on 16 vCPUs (AMD EPYC)."]}}